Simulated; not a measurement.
{"formula": "IrSb3", "space_group": "Im-3", "property": "a calculation that gave no result", "of": "the gap in a hybrid whose exact exchange follows the crystal's screening at every distance", "method": {"name": "a range-separated dielectric-dependent hybrid, starting from the crystal as relaxed in r²SCAN", "program": "dft", "in_general": "DD-RSH-CAM (Chen et al., 2018, Phys. Rev. Materials 2, 073803) has full exact exchange at short range, and at long range a share 1/ε∞, by r²SCAN. Elements beyond Ni bring spin–orbit coupling, except beside some lanthanides. Zero-point motion is omitted. On 37 semiconductors without O or Cu, at measured cells, its mean error was 0.16 eV, and plain HSE06's 0.22. Many oxides' gaps are 0.5 to 1 eV too wide. The DFT code gives the permittivity, the screening and the levels. Our own scripts fit the range, and find the band edges, taking levels between the k-mesh's points from a like hybrid of shorter range."}, "notes": ["Its times may leave out other runs that it had begun."], "structure": {"cell": {"a": 9.326}, "sites": [["Ir", "8c", 0.25, 0.25, 0.25], ["Sb", "24g", 0, 0.1534, 0.3398]], "relaxed_in": "r²SCAN", "starting_structure": "a measured one from the Crystallography Open Database"}, "notes_on_the_results": {"notes": ["The permittivity in r²SCAN didn't converge, so there is no share of exact exchange to take from it. Its last run gave 19.8 on average, which can't be trusted."]}, "run_times": {"this_calculation": ["r²SCAN DFPT permittivity and Born charges with their ground state (16 atoms, 5×5×5 k-mesh, 10×10×10 k-mesh for the field's response in a reduced basis): 9.6 min on 16 vCPUs (Intel Xeon)."]}}